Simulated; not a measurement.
{"formula": "FeNi", "space_group": "Pmmn", "property": "band gap", "method": {"name": "HSE06, without phonons or spin–orbit coupling", "program": "dft", "known_error": "In our tests HSE06 closed several narrow gaps, of up to 0.3 eV, and an optical one of 0.75 eV. A zero can also be false where the real crystal has a lower symmetry."}, "notes": ["The remaining notes are on the crystal's structure and ground state.", "r²SCAN puts the magnetic metals Cr, Fe and Co too low in energy beside many of their compounds, so one that has been made can seem unstable, most of all where that element is among its competing phases.", "r²SCAN can give a metal moments that are too large, or that the real one lacks, and can choose the wrong order."], "caution": "The crystal's structure or ground state is in some doubt; see the notes after the results.", "values": {"band_gap_eV": 0.0}, "structure": {"origin_choice": 2, "cell": {"a": 2.602, "b": 3.275, "c": 5.281}, "sites": [["Fe", "2a", 0.25, 0.25, 0.1371], ["Ni", "2a", 0.25, 0.25, 0.6261]], "relaxed_in": "r²SCAN", "starting_structure": "a calculated one from the Alexandria database"}, "ground_state": {"method": "r²SCAN", "program": "dft", "energy_above_hull_meV_per_atom": 62, "band_gap_eV": 0.0, "magnetic_order": "ferromagnetic"}, "notes_on_the_results": {"notes": ["Neither spin has a gap at the Fermi level in HSE06.", "The remaining notes are on the crystal's structure and ground state.", "The crystal lies 62 meV per atom above another structure of this formula, a measured one (COD 9010017) in space group P4/mmm."]}, "run_times": {"this_property": ["HSE06 single point with band energies (4 atoms, 400 k-points, bands at 11 k-points, spin-polarised): 31 s on 16 vCPUs (AMD EPYC).", "HSE06 single point (4 atoms, 400 k-points, spin-polarised): 23 s on 16 vCPUs (AMD EPYC).", "Together these used 14 vCPU-minutes."]}}